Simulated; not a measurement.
{"formula": "MnCoGe", "space_group": "P3m1", "property": "dilute substitutional solute", "of": {"solute": "W"}, "method": {"name": "r²SCAN supercell, relaxed in a fixed cell and corrected for its strain", "program": "dft", "known_error": "In pure non-magnetic metals, plain r²SCAN missed 22 measured heats of solution by 0.13 eV on average and up to 0.5, 32 changes of volume by 0.6 Å³ and up to 3.8, with transition metals' the worst, and 18 bindings with a vacancy by 0.07 eV and up to 0.2, and all three heats at saturation were 0.3 to 0.7 eV too high; no compound was checked; no magnet was checked in this functional."}, "notes": ["One atom of W took the place of one of Mn or Co or Ge in an antiferromagnetic supercell of 84 atoms that repeats every 10.7 Å, and the atoms were relaxed in the fixed cell. Each of six unlike sites was calculated.", "An element's sites are numbered in the order in which the structure lists them.", "The remaining notes are on the crystal's structure and ground state.", "r²SCAN puts the magnetic metals Cr, Fe and Co too low in energy beside many of their compounds, so one that has been made can seem unstable, most of all where that element is among its competing phases.", "r²SCAN can give a metal moments that are too large, or that the real one lacks, and can choose the wrong order.", "r²SCAN's large moments on Mn made several metals' volumes over 5% too large in our tests."], "caution": "The crystal's structure or ground state is in some doubt; see the notes after the results.", "structure": {"cell": {"a": 4.05, "c": 5.414}, "sites": [["Mn", "1a", 0, 0, 0], ["Mn", "1a", 0, 0, 0.4982], ["Co", "1b", "1/3", "2/3", 0.218], ["Co", "1c", "2/3", "1/3", 0.7158], ["Ge", "1b", "1/3", "2/3", 0.7558], ["Ge", "1c", "2/3", "1/3", 0.2599]], "relaxed_in": "r²SCAN", "starting_structure": "a calculated one from the Materials Project"}, "values": {"heat_of_solution_from_its_element_eV": null, "heat_of_solution_at_saturation_eV": null, "change_of_volume_Å3_per_solute_atom": null}, "ground_state": {"method": "r²SCAN", "program": "dft", "energy_above_hull_meV_per_atom": 66, "magnetic_order": "antiferromagnetic", "kind_of_order_is_decided_in_this_method": false}, "notes_on_the_results": {"notes": ["With the W on Ge1, a check fails. It changes the moments of atoms over 5.4 Å away by up to 0.5 μB, so the supercell has left the crystal's magnetic state. So the numbers below are only as calculated, and none counts as a value.", "Its heat of solution on Mn2 is 0.85 eV, counted from bcc W (space group Im-3m). By these energies the host lies above a mixture of other phases, and so can't grow in equilibrium. The conditions that those would set stand in for its growth, with a chemical potential, counted from the element at 0 K, of −0.31 eV for Mn. The heat would be 0.99 eV on Mn1, 1.05 eV on Co1, 1.31 eV on Co2, 1.43 eV on Ge1 and 1.79 eV on Ge2. None of the compounds of W that were calculated would form first in that growth, so the heat at saturation is the same. The higher the heat at saturation, the less dissolves. The host lies 57 meV per atom above its competing phases of other formulas, and is taken as level with them for the chemical potentials, which is a convention: setting them by the host and some of those phases could move a heat by many times that much.", "With the W on Mn2, relaxing moves the nearest atoms: 6 Co by 0.02 Å outwards; 6 Ge by 0.01 Å outwards on average; 2 Mn by 0.01 Å outwards. The W ends 0.08 Å off the site, and as nearest neighbours has 6 Co at 2.60 to 2.86 Å, 2 Mn at 2.65 to 2.78 Å and 6 Ge at 2.71 Å. By the cell's stress and the host's bulk modulus, each atom of W would swell the crystal by 3.2 Å³, or 25% of a mean atom's volume. The W has a moment of 0.54 μB. A real solute's may fluctuate or be screened, which this calculation can't show, and its size and heat depend on it. The cell has a net moment of 1.61 μB, against the solute's.", "On Mn1 the W would change the volume by +1.8 Å³, has a moment of 0.61 μB, and has 6 Co at 2.66 to 2.85 Å, 6 Ge at 2.67 to 2.74 Å and 2 Mn at 2.68 to 2.75 Å. On Co1 it would change the volume by +9.7 Å³, has a moment of 0.23 μB, and has 5 Ge at 2.48 to 2.79 Å and 6 Mn at 2.71 to 2.89 Å. On Co2 it would change the volume by +7.1 Å³, has next to no moment, and has 5 Ge at 2.48 to 2.73 Å and 6 Mn at 2.74 to 2.84 Å.", "No site between the atoms was calculated. Each cell was relaxed again after the W had been pushed 0.3 Å off its place, so that no symmetry could hold it. That gained no more than 0.02 eV. A lower form may still have been missed. Zero-point motion and the entropy of vibrations are left out.", "The remaining notes are on the crystal's structure and ground state.", "The crystal's structure is within 0.1 Å of space group P6_3mc.", "The crystal's relaxation began in space group P6_3/mmc with 6 atoms in the primitive cell, and didn't keep that symmetry.", "The crystal lies 66 meV per atom above another structure of this formula, one built by analogy with a form of MnRhGe, in space group Ima2.", "Another structure of this formula, one from the Materials Project in space group Pnma, lies 45 meV per atom below the crystal.", "The magnetic order is undecided, since the lowest states are too close to rank with confidence.", "Against the structure on which the magnetic orders were first compared, the lowest one's relaxation strains the crystal by up to 1.4% and shifts atoms by up to 0.14 Å."]}, "run_times": {"this_property": ["Choice of a supercell: 3 s on 16 vCPUs (AMD EPYC).", "r²SCAN single point, 15 runs (spin-polarised): from 2.2 min (12 atoms, 1,260 k-points) to 4.0 min (84 atoms, 18 k-points) on 16 vCPUs (AMD EPYC), summing to 47 min.", "r²SCAN single point, 6 runs (84 atoms, 180 k-points, spin-polarised): 17 to 25 min each on 32 vCPUs (Intel Xeon), summing to 1.9 h.", "r²SCAN relaxation in a fixed cell, 18 runs (84 atoms, 18 k-points, spin-polarised): from 4.0 min (4 steps) to 13 min (12 steps) on 16 vCPUs, summing to 2.4 h.", "Together these used 113 vCPU-hours.", "Its runs, timed or not, include those on the perfect crystal, but not any shared ones behind its elements' energies and its competing phases."]}}